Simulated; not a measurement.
{"step": "CH3NC* → CH2NC* + H*", "face": "RuAl(110)", "about": "Part of a network of reactions for the thermal atomic layer deposition of RuAl on itself. The slab was cut from the crystal at rev-vdW-DF2's lattice (a = 2.993 Å), and is 6.3 Å thick, with its lowest 50% of atoms held and Al and Ru outermost. In rev-vdW-DF2 its surface energy is 42% above that of the lowest face that was tried, (100), at chemical potentials midway between those of the film's equilibria with its two neighbouring solids. In rev-vdW-DF2's tests of this slab with Cl, CO and an adatom, a finer k-mesh than the energies' moved an energy of adsorption by up to 0.007 eV (0.4%), a wider cell (where the site was the same) by 0.01 eV (0.6%), and more held layers by 0.05 eV (2.7%), where the percentages are of those energies' mean size. The clean slab has no moment in rev-vdW-DF2, but r²SCAN+rVV10 has a magnetic state that is 1 meV an atom lower, which isn't used.", "method": "Plane-wave PAW DFT in our DFT code. rev-vdW-DF2 made the structures and vibrations, from starts that learned potentials proposed, and r²SCAN+rVV10, optB88-vdW and RPBE are single points on those structures. optB88-vdW is close kin to rev-vdW-DF2, so their agreement shows little, and RPBE has no dispersion, so it binds large fragments too weakly. A star marks what is adsorbed. Each fragment is alone in its cell on a clean face, where a film that grows is crowded and rough. Energies are electronic, with no zero-point energy unless they say so. The slab is Al32Ru32, with its lowest 32 atoms held, in a cell of 1.01 nm² by 25 Å, with a dipole correction. Its k-mesh is 2×2 shifted for structures and 3×3 for energies, which are extrapolated from a Gaussian smearing of 0.2 eV. Each energy had a search for lower electronic states. rev-vdW-DF2's also tested for a magnet, and the other methods have spin only where it found one. Wavenumbers are with the slab held still, so by the reduced mass the stretch of a bond to one of its atoms is too low, by up to about half where that atom is much the lighter. Reactants and products are each at their lowest found, and apart, from runs that aren't among those timed here. Atoms count as bonded within 1.22 times the sum of their covalent radii plus 0.1 Å, and hollows of different stacking aren't told apart.", "search": "The learned potential PET-MAD began 18 scans and 40 guesses with the bonds half made, and refined the lowest, which it also tried at 24 other places. Another learned potential climbed from 32 copies of the lowest tops. DFT tried 3 of the lowest paths, and a lower one may exist. Moves between sites and conformers are taken to be faster than the step. One calculator jumped between all these structures, which is the likely cause of any warning on its trajectory's energy.", "known_errors": ["Against 15 barriers of small molecules on Ru, Rh, Ir and NiAl, derived from measurements (three are those of functionals that match molecular beams, one of them RPBE), the mean absolute error was 0.41 eV (46% of the mean size) in rev-vdW-DF2, 0.50 (55%) in r²SCAN+rVV10, 0.35 (39%) in optB88-vdW and 0.16 (18%) in RPBE. On average rev-vdW-DF2 put the 7 from the gas 0.56 eV (77%) too low, the 5 splittings on the surface 0.29 eV (31%) too low and the 3 recombinations 0.28 eV (22%) too high. In rev-vdW-DF2, 29 differences between them of over 0.2 eV (0.87 on average) were 58% off, and 86% had the right sign. So rev-vdW-DF2 missed our pass mark (0.2 eV and 25%, with differences under 50% off and 85% right in sign). RPBE met it. Trends between faces are barely tested. No measured case had a halogen, a precursor or a large ligand, or was on Mo or a silicide.", "A random 162 steps were searched again on PET-MAD alone, about three times as hard and from another seed. In rev-vdW-DF2 its top was over 0.1 eV lower (about 14% of a typical barrier) in 24, and that much higher in 11. Only 10 of the lower ones were converged saddles that lead to the products, and those were at most 0.5 eV lower.", "As a test of the program alone, VASP made r²SCAN+rVV10 single points on the same structures for 1099 steps of smaller fragments without spin. Its barriers differed from our DFT code's by a mean 0.004 eV (0.6% of their mean size), and by at most 0.03."], "outcome": "The top is a saddle that was converged on DFT's forces, with a negative curvature along its mode. DFT relaxations from its two sides gave the structures before and after it. Those could stop at 0.05 eV/Å, so either may be a shelf and no true minimum.", "top_above_the_reactants_eV": {"rev-vdW-DF2": 0.94, "r²SCAN+rVV10": 0.96, "optB88-vdW": 0.99, "RPBE": 1.16, "range": "0.22 eV, 22% of their mean size (0.05 eV without RPBE)"}, "reaction_energy_eV": {"rev-vdW-DF2": 0.28, "r²SCAN+rVV10": 0.22, "optB88-vdW": 0.31, "RPBE": 0.29, "range": "0.09 eV, 33% of their mean size (0.09 eV without RPBE)", "signs": "agree"}, "rates": {"about": "By transition-state theory, at kT/h over the highest in free energy of the top and the two sides, with no tunnelling, diffusion or count of equivalent paths. Where two fragments meet, a constant is per site, and is to be multiplied by both coverages. The adsorbate's atoms vibrate harmonically on a rigid slab, with imaginary modes and those under 50 cm⁻¹ raised to that, which understates the entropy of what is loosely bound.", "°C": [200, 300, 400], "forward": {"rev-vdW-DF2_zero_point_change_to_the_top_eV": -0.19, "rev-vdW-DF2_prefactor_over_the_top_at_300_°C_per_s": "5.2e+11", "log10_rate_constant_per_s": {"rev-vdW-DF2": [3.8, 5.2, 6.2], "r²SCAN+rVV10": [3.6, 5.0, 6.1], "optB88-vdW": [3.2, 4.7, 5.8], "RPBE": [1.4, 3.2, 4.5], "range": [2.4, 2.0, 1.7], "range_without_RPBE": [0.6, 0.5, 0.4]}}, "backward": {"rev-vdW-DF2_zero_point_change_to_the_top_eV": -0.04, "rev-vdW-DF2_prefactor_over_the_top_at_300_°C_per_s": "9.5e+11", "log10_rate_constant_per_s": {"rev-vdW-DF2": [5.4, 6.6, 7.4], "r²SCAN+rVV10": [4.6, 5.9, 6.8], "optB88-vdW": [5.2, 6.4, 7.2], "RPBE": [3.2, 4.7, 5.8], "range": [2.2, 1.9, 1.6], "range_without_RPBE": [0.8, 0.7, 0.6]}}}, "in_rev-vdW-DF2": {"apart": {"CH3NC*": "C to 2 Ru; N to 1 Ru", "CH2NC*": "C to 2 Al and 2 Ru", "H*": "H to 2 Ru"}, "along_the_path": {"before": {"eV_against_the_top_on_the_structures_mesh": -0.9, "parting_C3–H6_Å": 1.1, "bonded": "C to 2 Ru; N to 1 Ru"}, "top": {"eV_against_the_top_on_the_structures_mesh": 0.0, "parting_C3–H6_Å": 1.75, "bonded": "C to 1 Al and 2 Ru; N to 1 Ru; H to 1 Ru"}, "after": {"eV_against_the_top_on_the_structures_mesh": -0.35, "parting_C3–H6_Å": 3.72, "bonded": "C to 1 Al and 2 Ru; N to 1 Ru; H to 1 Ru"}}, "at_the_top": {"bonds_to_the_slab_Å": {"C1–Ru(s)": [1.92, 2.04], "C1–Al(s)": [2.29], "N2–Ru(s)": [2.23], "H6–Ru(s)": [1.79]}, "own_bonds_Å": {"C1–N2": 1.31, "N2–C3": 1.34, "C3–H4": 1.09, "C3–H5": 1.09}, "bader_charge_e": -0.91, "bader_charges_e": {"C1": -0.07, "N2": -1.26, "C3": 0.48, "H4": 0.07, "H5": 0.07, "H6": -0.2}, "work_function_eV": {"clean": 4.91, "with_it": 4.58}, "d_band_centre_of_the_bonded_atoms_when_clean_eV": -0.83, "largest_move_of_a_slab_atom_Å": 0.19, "wavenumbers_cm-1": "479i 117 187 273 344 357 392 496 532 752 763 1092 1120 1152 1443 1480 3011 3126", "structure_Å": "C1 0.00 0.00 1.31; N2 0.29 1.03 2.07; C3 -0.50 1.85 2.77; H4 -0.03 2.73 3.22; H5 -1.41 1.46 3.23; H6 -1.31 2.69 1.46; Al(s) -1.45 1.04 -0.13; Ru(s) 1.28 1.00 0.08; Ru(s) -0.50 -1.41 0.11; Ru(s) -2.15 3.43 0.06"}}, "run_times": ["a search for a fragment's poses with the learned potential PET-MAD (70 atoms): 495 s on 16 vCPUs (Intel Xeon).", "a search for a step's saddles with the learned potential PET-MAD (70 atoms): 244 s on 16 vCPUs (AMD EPYC).", "rev-vdW-DF2 search for a saddle and its ends in our DFT code, with the learned potential PET-MAD choosing the steps (70 atoms): 1,933 s on 16 vCPUs (Intel Xeon).", "rev-vdW-DF2 relaxation of a slab in our DFT code (64 atoms): 22 s on 16 vCPUs (AMD EPYC).", "rev-vdW-DF2 single point on a slab in our DFT code, with a search for lower electronic states, 3 runs (64 to 70 atoms): 15 to 615 s each on 16 vCPUs (AMD EPYC, Intel Xeon).", "r²SCAN+rVV10 single point on a slab in our DFT code, with a search for lower electronic states, 2 runs (64 to 70 atoms): 129 to 202 s each on 16 vCPUs (AMD EPYC, Intel Xeon).", "optB88-vdW single point on a slab in our DFT code, with a search for lower electronic states, 2 runs (64 to 70 atoms): 29 to 54 s each on 16 vCPUs (AMD EPYC, Intel Xeon).", "RPBE single point on a slab in our DFT code, with a search for lower electronic states, 2 runs (64 to 70 atoms): 24 to 38 s each on 16 vCPUs (AMD EPYC).", "searches for saddles and their ends with a learned potential, and not DFT (70 atoms): 19 s on one shared H100.", "rev-vdW-DF2 force constants of an adsorbate by finite differences in our DFT code (70 atoms): 295 s on 16 vCPUs (AMD EPYC)."]}